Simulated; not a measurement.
{"series": "recombinative desorption, as the reaction changes (crystal: Ge₀.₈₇₅Sn₀.₁₂₅; face: (001)-2×1; cover of the other sites: none; site: neighbouring atoms of two dimers in one row; strain: that of growth on Ge)", "what_changes": "the reaction", "about": "These values are gathered from the members' own records, and the series may have further members that aren't given here. A pair of members is compared in the methods that have both. The methods disagree on it if two put it in opposite orders, each by more than any stated margin, and it's otherwise too close to tell if one is within that margin. Signs are counted likewise. A percentage is null where the mean size is within the margin. Agreement between methods doesn't show that they're right.", "quantities": [{"quantity": "the barrier from the lowest earlier minimum on the surface to the saddle, in eV", "methods_and_checks": ["Plane-wave PAW DFT on slabs in the DFT code, with no zero-point terms. A learned potential proposed the structures, r²SCAN+rVV10 converged them, and any other method is a single point on those. This sort of step missed our check against measurements. Against 6 measured barriers to the desorption of H₂ from Si, Ge and diamond, and of HCl and HBr from Ge, with zero-point terms added and the lowest of our mechanisms for each, r²SCAN+rVV10 was off by 0.33 eV on average (15% of their mean size), and too high in 4. On the same structures the error was 0.34 eV (15%) in HSE06-D3(BJ), 0.43 eV (19%) in rev-vdW-DF2, 0.49 eV (21%) in RPBE. Of 8 differences over 0.3 eV between those cases, r²SCAN+rVV10 had the right sign in 8, and was off by 0.63 eV (39%) on average. Most of the references rest on desorption peaks with an assumed prefactor, and are uncertain by about 15%. The largest misses, on diamond, are each for one mechanism. RPBE has no dispersion term, so can put a state that dispersion binds, as it does a large adsorbed molecule, far too high. The methods' agreement is therefore also counted without it."], "members": [{"member": "Cl* + H* → HCl(g), at neighbouring atoms of two dimers in one row (Ge–Cl and Ge–H)", "note": "Its own record lists a doubt. Its saddle is very loose, or another motion's.", "r²SCAN+rVV10": 1.5, "HSE06-D3(BJ)": 1.41, "rev-vdW-DF2": 1.23, "RPBE": 1.21}, {"member": "H* + H* → H₂(g), at neighbouring atoms of two dimers in one row (Ge–H and Ge–H)", "note": "Its own record lists a doubt.", "r²SCAN+rVV10": 1.35, "HSE06-D3(BJ)": 1.41, "rev-vdW-DF2": 1.08, "RPBE": 1.12}], "agreement": {"margin": 0.03, "all methods but RPBE": {"on_each_member's_sign": {"agree": 2, "disagree": 0}, "on_each_pair's_order": {"agree": 0, "disagree": 0, "too_close_to_tell": 1}}, "all methods": {"on_each_member's_sign": {"agree": 2, "disagree": 0}, "on_each_pair's_order": {"agree": 0, "disagree": 0, "too_close_to_tell": 1}}, "HSE06-D3(BJ) against r²SCAN+rVV10": {"on_each_member's_sign": {"agree": 2, "disagree": 0}, "on_each_pair's_order": {"agree": 0, "disagree": 0, "too_close_to_tell": 1}, "mean_difference": -0.015, "mean_absolute_difference_as_percent_of_the_mean_size": 5.3, "mean_absolute_difference_in_changes_between_members_as_percent_of_their_mean_size": 100.0}, "rev-vdW-DF2 against r²SCAN+rVV10": {"on_each_member's_sign": {"agree": 2, "disagree": 0}, "on_each_pair's_order": {"agree": 1, "disagree": 0}, "mean_difference": -0.27, "mean_absolute_difference_as_percent_of_the_mean_size": 18.9, "mean_absolute_difference_in_changes_between_members_as_percent_of_their_mean_size": 0.0}, "RPBE against r²SCAN+rVV10": {"on_each_member's_sign": {"agree": 2, "disagree": 0}, "on_each_pair's_order": {"agree": 1, "disagree": 0}, "mean_difference": -0.26, "mean_absolute_difference_as_percent_of_the_mean_size": 18.2, "mean_absolute_difference_in_changes_between_members_as_percent_of_their_mean_size": 40.0}}}, {"quantity": "the largest rise on the whole way from the reactants to the products, any desorption included, in eV", "methods_and_checks": ["Plane-wave PAW DFT on slabs in the DFT code, with no zero-point terms. A learned potential proposed the structures, r²SCAN+rVV10 converged them, and any other method is a single point on those. This sort of step missed our check against measurements. Against 6 measured barriers to the desorption of H₂ from Si, Ge and diamond, and of HCl and HBr from Ge, with zero-point terms added and the lowest of our mechanisms for each, r²SCAN+rVV10 was off by 0.33 eV on average (15% of their mean size), and too high in 4. On the same structures the error was 0.34 eV (15%) in HSE06-D3(BJ), 0.43 eV (19%) in rev-vdW-DF2, 0.49 eV (21%) in RPBE. Of 8 differences over 0.3 eV between those cases, r²SCAN+rVV10 had the right sign in 8, and was off by 0.63 eV (39%) on average. Most of the references rest on desorption peaks with an assumed prefactor, and are uncertain by about 15%. The largest misses, on diamond, are each for one mechanism. RPBE has no dispersion term, so can put a state that dispersion binds, as it does a large adsorbed molecule, far too high. The methods' agreement is therefore also counted without it."], "members": [{"member": "Cl* + H* → HCl(g), at neighbouring atoms of two dimers in one row (Ge–Cl and Ge–H)", "note": "Its own record lists a doubt.", "r²SCAN+rVV10": 1.81, "HSE06-D3(BJ)": 1.72, "rev-vdW-DF2": 1.47, "RPBE": 1.21}, {"member": "H* + H* → H₂(g), at neighbouring atoms of two dimers in one row (Ge–H and Ge–H)", "note": "Its own record lists a doubt.", "r²SCAN+rVV10": 1.35, "HSE06-D3(BJ)": 1.41, "rev-vdW-DF2": 1.08, "RPBE": 1.12}], "agreement": {"margin": 0.03, "all methods but RPBE": {"on_each_member's_sign": {"agree": 2, "disagree": 0}, "on_each_pair's_order": {"agree": 1, "disagree": 0}}, "all methods": {"on_each_member's_sign": {"agree": 2, "disagree": 0}, "on_each_pair's_order": {"agree": 1, "disagree": 0}}, "HSE06-D3(BJ) against r²SCAN+rVV10": {"on_each_member's_sign": {"agree": 2, "disagree": 0}, "on_each_pair's_order": {"agree": 1, "disagree": 0}, "mean_difference": -0.015, "mean_absolute_difference_as_percent_of_the_mean_size": 4.7, "mean_absolute_difference_in_changes_between_members_as_percent_of_their_mean_size": 32.6}, "rev-vdW-DF2 against r²SCAN+rVV10": {"on_each_member's_sign": {"agree": 2, "disagree": 0}, "on_each_pair's_order": {"agree": 1, "disagree": 0}, "mean_difference": -0.305, "mean_absolute_difference_as_percent_of_the_mean_size": 19.3, "mean_absolute_difference_in_changes_between_members_as_percent_of_their_mean_size": 15.2}, "RPBE against r²SCAN+rVV10": {"on_each_member's_sign": {"agree": 2, "disagree": 0}, "on_each_pair's_order": {"agree": 1, "disagree": 0}, "mean_difference": -0.415, "mean_absolute_difference_as_percent_of_the_mean_size": 26.3, "mean_absolute_difference_in_changes_between_members_as_percent_of_their_mean_size": 80.4}}}, {"quantity": "the reaction energy, in eV", "methods_and_checks": ["Plane-wave PAW DFT on slabs in the DFT code, with no zero-point terms. A learned potential proposed the structures, r²SCAN+rVV10 converged them, and any other method is a single point on those. This sort of step missed our check against measurements. Against 6 measured barriers to the desorption of H₂ from Si, Ge and diamond, and of HCl and HBr from Ge, with zero-point terms added and the lowest of our mechanisms for each, r²SCAN+rVV10 was off by 0.33 eV on average (15% of their mean size), and too high in 4. On the same structures the error was 0.34 eV (15%) in HSE06-D3(BJ), 0.43 eV (19%) in rev-vdW-DF2, 0.49 eV (21%) in RPBE. Of 8 differences over 0.3 eV between those cases, r²SCAN+rVV10 had the right sign in 8, and was off by 0.63 eV (39%) on average. Most of the references rest on desorption peaks with an assumed prefactor, and are uncertain by about 15%. The largest misses, on diamond, are each for one mechanism. RPBE has no dispersion term, so can put a state that dispersion binds, as it does a large adsorbed molecule, far too high. The methods' agreement is therefore also counted without it."], "members": [{"member": "Cl* + H* → HCl(g), at neighbouring atoms of two dimers in one row (Ge–Cl and Ge–H)", "note": "Its own record lists a doubt.", "r²SCAN+rVV10": 1.81, "HSE06-D3(BJ)": 1.72, "rev-vdW-DF2": 1.47, "RPBE": 1.16}, {"member": "H* + H* → H₂(g), at neighbouring atoms of two dimers in one row (Ge–H and Ge–H)", "note": "Its own record lists a doubt.", "r²SCAN+rVV10": 1.08, "HSE06-D3(BJ)": 1.0, "rev-vdW-DF2": 0.68, "RPBE": 0.54}], "agreement": {"margin": 0.03, "all methods but RPBE": {"on_each_member's_sign": {"agree": 2, "disagree": 0}, "on_each_pair's_order": {"agree": 1, "disagree": 0}}, "all methods": {"on_each_member's_sign": {"agree": 2, "disagree": 0}, "on_each_pair's_order": {"agree": 1, "disagree": 0}}, "HSE06-D3(BJ) against r²SCAN+rVV10": {"on_each_member's_sign": {"agree": 2, "disagree": 0}, "on_each_pair's_order": {"agree": 1, "disagree": 0}, "mean_difference": -0.085, "mean_absolute_difference_as_percent_of_the_mean_size": 5.9, "mean_absolute_difference_in_changes_between_members_as_percent_of_their_mean_size": 1.4}, "rev-vdW-DF2 against r²SCAN+rVV10": {"on_each_member's_sign": {"agree": 2, "disagree": 0}, "on_each_pair's_order": {"agree": 1, "disagree": 0}, "mean_difference": -0.37, "mean_absolute_difference_as_percent_of_the_mean_size": 25.6, "mean_absolute_difference_in_changes_between_members_as_percent_of_their_mean_size": 8.2}, "RPBE against r²SCAN+rVV10": {"on_each_member's_sign": {"agree": 2, "disagree": 0}, "on_each_pair's_order": {"agree": 1, "disagree": 0}, "mean_difference": -0.595, "mean_absolute_difference_as_percent_of_the_mean_size": 41.2, "mean_absolute_difference_in_changes_between_members_as_percent_of_their_mean_size": 15.1}}}]}